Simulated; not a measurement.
{"material": "amorphous Al₅₂B₃₉Si₉ oxynitride with 43% N", "family": "silicate glasses and oxynitrides", "design": {"base": "Al", "second": "B", "second_percent": 39, "third": "Si", "third_percent": 9, "fourth": null, "fourth_percent": 0, "nitrogen": 43}, "nominal_atomic_percent": {"Al": 22.89, "B": 17.17, "N": 24.07, "O": 31.91, "Si": 3.96}, "method": "One cell of this glass, which learned potentials quenched from the melt and DFT then relaxed. One cell's values scatter about the glass's. Springs kept the hot anions from pairing. So fast a quench leaves more disorder than a real glass has, and the composition may really crystallise or unmix. VASP then calculated the cells in r²SCAN+rVV10 at one k-point, without spin. A cell counts as relaxed if no force is over 0.15 eV/Å. A learned potential proposes how the ions follow a strain or a field, and directions in which it slides are pinned. That can leave one cell's modulus a fifth too high. The moduli are Voigt's averages, an upper bound. Neighbours are counted within 1.32 times the cation's usual distance to its three nearest anions, and their means are over the cations. The mean bond length averages each kind of bond's median. The formation energy is from the elements' crystals and molecules, whose runs had their own cutoff and k-meshes, with no correction. The electrons' responses are plain r²SCAN's. The spectrum is of independent electrons on a finer mesh, with the empty bands raised by HSE06's shift. Tauc's line is fitted where α is 30,000 to 200,000 per cm, and no gap is given where it ends well below the cells' lowest transitions. The index is at 633 nm, from ε∞ in a finite field, with that spectrum's dispersion.", "check_against_measurements": {"summary": "Against measurements on dense films and bulk glasses of oxides and oxynitrides, this method's mean error, and its root-mean-square error in a change, were: density 1% low and 5% (45 cases); Young's modulus 18% low and 21% (29 cases); index 1% high and 3% (34 cases); dielectric constant κ 3% low and 37% (76 cases); Tauc gap 13% low and 23% (31 cases, and 1 with no value). Over amorphous materials of all sorts, they were 1% high and 2% for 50 bond lengths, and 1% high and 13% for 53 coordination numbers. No formation energy or thermal conductivity was compared.", "properties": {"density": {"bar": "met", "least_change_taken_as_resolved": "12%"}, "Young's modulus": {"bar": "missed, with an error in a change of 21% (23% among films), against a bar of 11% and 64% for predicting no change", "least_change_taken_as_resolved": "26%"}, "refractive index": {"bar": "missed, with an error in a change of 4.1% among films, against a bar of 3.5% and 19% for predicting no change", "least_change_taken_as_resolved": "7%"}, "dielectric constant κ": {"bar": "missed, with an error in a change of 37% (45% among films), against a bar of 15% and 90% for predicting no change", "least_change_taken_as_resolved": "45%"}, "Tauc gap": {"bar": "missed, with an error in a change of 23%, against a bar of 9% and 39% for predicting no change", "least_change_taken_as_resolved": "26%"}, "mean bond length": {"bar": "missed, with an error in a change of 2.7% among films, against a bar of 2% and 22% for predicting no change", "least_change_taken_as_resolved": "4%"}, "mean coordination number": {"bar": "missed, with an error in a change of 13% (15% among films), against a bar of 10% and 69% for predicting no change", "least_change_taken_as_resolved": "17%"}}}, "caution": "Some of these results are doubtful; see the notes after them.", "atoms_in_the_cell": {"Al": 23, "B": 17, "N": 24, "O": 32, "Si": 4}, "density_g_per_cm3": 2.698, "youngs_modulus_gpa": 121.215, "mean_coordination": 3.818, "mean_bond_length_angstrom": 1.71, "formation_energy_ev_per_atom": -2.064, "static_dielectric_constant": 7.772, "refractive_index": 1.782, "tauc_gap_ev": 4.995, "bulk_modulus_gpa": 93.018, "shear_modulus_gpa": 47.246, "electronic_dielectric_constant": 3.104, "hse06_gap_between_levels_at_gamma_ev": 4.3, "failures": [], "structure_from_the_learned_potential": {"cubic_cell_side_angstrom": 10.304, "positions_angstrom": {"Al": [[5.696, 1.48, 1.548], [6.902, 1.287, 8.409], [7.072, 8.592, 2.121], [3.993, 3.51, 10.012], [1.669, 4.593, 2.002], [3.451, 7.829, 10.184], [0.519, 7.382, 1.133], [2.607, 4.846, 4.562], [3.184, 4.008, 6.979], [5.534, 10.102, 6.692], [7.693, 6.146, 7.06], [7.141, 5.162, 1.464], [0.575, 1.946, 0.672], [4.143, 2.056, 4.228], [6.113, 4.434, 9.007], [9.392, 2.953, 2.715], [9.995, 6.172, 3.942], [3.54, 7.119, 2.45], [0.459, 2.293, 8.325], [4.781, 4.289, 2.261], [6.892, 6.339, 3.822], [1.135, 4.67, 9.414], [7.548, 7.075, 9.56]], "B": [[8.264, 3.331, 7.371], [3.545, 7.607, 7.357], [0.442, 9.815, 9.638], [7.969, 1.427, 1.28], [7.798, 8.858, 7.646], [1.781, 0.582, 2.831], [4.47, 0.496, 9.484], [8.492, 4.307, 5.169], [4.746, 9.119, 1.197], [9.847, 2.394, 5.787], [3.246, 0.697, 0.661], [3.097, 8.259, 5.024], [6.029, 1.599, 5.423], [1.95, 1.996, 4.906], [9.267, 5.134, 0.882], [6.706, 8.017, 5.459], [7.533, 9.891, 9.883]], "N": [[9.374, 2.434, 7.119], [0.211, 8.498, 9.915], [7.17, 0.893, 0.18], [5.153, 0.483, 8.318], [2.879, 3.055, 5.31], [2.481, 1.164, 3.88], [8.108, 4.452, 6.512], [7.889, 9.99, 8.52], [3.813, 9.736, 0.119], [3.299, 5.257, 2.822], [5.118, 0.437, 4.94], [10.154, 7.562, 2.79], [4.789, 7.714, 1.187], [0.721, 0.785, 9.419], [8.528, 7.586, 8.007], [5.463, 9.96, 2.153], [4.147, 1.659, 0.081], [3.395, 7.192, 8.557], [3.736, 8.43, 3.789], [5.55, 4.284, 0.491], [8.341, 5.717, 10.3], [6.831, 8.836, 6.601], [8.739, 4.351, 1.903], [6.423, 8.309, 4.091]], "O": [[2.149, 0.923, 1.434], [6.768, 1.277, 6.519], [8.41, 9.617, 2.602], [5.674, 2.779, 4.961], [9.328, 1.562, 1.465], [7.318, 3.12, 8.417], [0.667, 10.144, 2.778], [6.51, 6.037, 8.418], [6.807, 6.632, 5.624], [0.844, 3.0, 2.147], [8.425, 5.307, 4.247], [9.909, 6.766, 5.616], [7.253, 2.005, 2.289], [4.475, 3.875, 8.309], [6.112, 4.985, 3.07], [0.109, 3.241, 9.795], [3.821, 8.353, 6.273], [4.573, 2.544, 2.545], [3.13, 5.522, 6.083], [1.774, 3.545, 8.007], [7.335, 8.647, 0.211], [9.806, 9.283, 4.927], [0.701, 1.787, 5.47], [2.271, 7.41, 1.165], [1.794, 7.962, 5.079], [0.595, 8.544, 7.313], [0.414, 5.534, 0.873], [0.53, 6.1, 8.589], [2.496, 4.258, 0.278], [9.16, 3.086, 4.696], [7.379, 6.86, 2.193], [0.98, 5.003, 3.777]], "Si": [[9.777, 9.136, 3.278], [10.232, 7.571, 8.451], [0.347, 8.178, 5.76], [5.152, 9.422, 3.8]]}}, "structure_relaxed_by_dft": {"cubic_cell_side_angstrom": 10.28, "positions_angstrom": {"Al": [[5.7, 1.488, 1.554], [6.891, 1.288, 8.356], [7.043, 8.553, 2.092], [3.979, 3.501, 9.978], [1.649, 4.576, 2.002], [3.45, 7.816, 10.159], [0.524, 7.369, 1.136], [2.6, 4.836, 4.549], [3.191, 4.013, 6.961], [5.492, 10.07, 6.663], [7.66, 6.127, 7.049], [7.121, 5.136, 1.461], [0.586, 1.936, 0.671], [4.14, 2.053, 4.227], [6.109, 4.422, 8.995], [9.328, 2.911, 2.704], [9.962, 6.155, 3.935], [3.535, 7.092, 2.445], [0.481, 2.282, 8.303], [4.763, 4.27, 2.258], [6.873, 6.323, 3.817], [1.131, 4.663, 9.397], [7.516, 7.055, 9.536]], "B": [[8.26, 3.317, 7.364], [3.557, 7.622, 7.354], [0.471, 9.786, 9.604], [7.956, 1.401, 1.274], [7.775, 8.842, 7.627], [1.779, 0.572, 2.845], [4.464, 0.508, 9.446], [8.469, 4.293, 5.16], [4.749, 9.093, 1.188], [9.826, 2.374, 5.768], [3.24, 0.686, 0.652], [3.095, 8.272, 5.022], [6.04, 1.613, 5.41], [1.951, 1.975, 4.891], [9.24, 5.11, 0.872], [6.67, 7.988, 5.457], [7.504, 9.876, 9.851]], "N": [[9.366, 2.421, 7.106], [0.206, 8.477, 9.903], [7.124, 0.891, 0.193], [5.125, 0.519, 8.264], [2.87, 3.052, 5.293], [2.503, 1.131, 3.886], [8.1, 4.437, 6.507], [7.886, 9.981, 8.5], [3.817, 9.705, 0.097], [3.286, 5.241, 2.811], [5.116, 0.442, 4.922], [10.131, 7.556, 2.793], [4.791, 7.69, 1.192], [0.773, 0.779, 9.386], [8.504, 7.563, 7.986], [5.443, 9.944, 2.145], [4.126, 1.658, 0.071], [3.401, 7.163, 8.538], [3.729, 8.41, 3.784], [5.542, 4.254, 0.498], [8.309, 5.684, 10.261], [6.793, 8.809, 6.597], [8.725, 4.34, 1.901], [6.405, 8.278, 4.085]], "O": [[2.151, 0.889, 1.44], [6.788, 1.271, 6.491], [8.364, 9.598, 2.579], [5.664, 2.796, 4.963], [9.316, 1.529, 1.432], [7.309, 3.108, 8.412], [0.634, 10.155, 2.794], [6.47, 6.033, 8.404], [6.761, 6.598, 5.619], [0.829, 2.983, 2.152], [8.399, 5.301, 4.244], [9.897, 6.759, 5.605], [7.271, 1.995, 2.309], [4.478, 3.87, 8.285], [6.09, 4.971, 3.061], [0.109, 3.231, 9.769], [3.829, 8.397, 6.281], [4.573, 2.53, 2.544], [3.138, 5.528, 6.056], [1.788, 3.537, 7.99], [7.285, 8.62, 0.194], [9.74, 9.273, 4.922], [0.698, 1.759, 5.442], [2.272, 7.401, 1.166], [1.79, 8.006, 5.096], [0.573, 8.557, 7.309], [0.413, 5.525, 0.865], [0.533, 6.083, 8.556], [2.49, 4.242, 0.284], [9.126, 3.065, 4.678], [7.367, 6.834, 2.185], [0.977, 5.001, 3.77]], "Si": [[9.733, 9.126, 3.269], [10.203, 7.556, 8.436], [0.333, 8.185, 5.753], [5.143, 9.403, 3.788]]}}, "notes_on_the_results": {"known_limit": "Over the 6 cells of amorphous Al₅₂B₃₉Si₉ oxynitride with 43% N, 8 of the 103 B atoms have only two neighbours. The learned potential's fast quench often leaves such atoms, so boron's coordination here, and the properties that depend on it, needn't be a real glass's."}, "run_times": ["melt and quench on the learned potential PET-MAD-S 1.6 (with VASP's single points, to correct its pressure), 6 runs (100 to 102 atoms): 3,435 to 3,526 s each on 4 vCPUs (Intel Xeon).", "r²SCAN+rVV10 relaxation in VASP, 6 runs (100 to 102 atoms): 202 to 524 s each on 16 vCPUs (AMD EPYC, Intel Xeon).", "r²SCAN response to a field in VASP, 4 runs (100 to 102 atoms): 673 to 1,250 s each on 16 vCPUs (AMD EPYC).", "r²SCAN+rVV10 force constants in VASP, 4 runs (100 to 102 atoms): 754 to 1,051 s each on 16 vCPUs (AMD EPYC).", "r²SCAN+rVV10 elastic constants in VASP, 6 runs (100 to 102 atoms): 733 to 951 s each on 16 vCPUs (AMD EPYC, Intel Xeon).", "HSE06 levels in VASP, 4 runs (100 to 102 atoms): 105 to 126 s each on 16 vCPUs (AMD EPYC, Intel Xeon).", "r²SCAN optical spectrum in VASP, 4 runs (100 to 102 atoms): 297 to 592 s each on 16 vCPUs (AMD EPYC, Intel Xeon)."]}